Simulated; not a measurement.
{"formula": "LiMg2ScS4", "space_group": "P2/m", "property": "effective masses", "method": {"name": "r²SCAN without spin–orbit coupling or phonons, as the bare bands' conductivity masses, averaged over each edge's carriers at 300 K", "program": "The DFT code and BoltzTraP2 26.3.1", "known_error": "In our tests against HSE06 with spin–orbit coupling, r²SCAN's mean masses were 8% off for the electrons of 12 semiconductors and 13% off for the holes of nine, which were mostly too light."}, "notes": ["A carrier's mass is the harmonic mean over directions.", "The distance to the next band is the least at one k-point, among the states within 0.1 eV of the edge.", "The remaining notes are on the crystal's structure and ground state.", "The gap in r²SCAN is typically 20 to 30% too narrow, by our tests."], "values": {"electron_mass_mₑ": 0.69, "electron_masses_by_direction_mₑ": {"along b": 0.41, "along [101]": 0.54, "along [10−1]": 8.5}, "electron_density_of_states_mass_mₑ": 1.1, "effective_density_of_conduction_states_at_300_K_per_cm3": 2.9e+19, "conduction_bottom_at": "Γ", "distance_to_the_next_conduction_band_eV": 1.34, "hole_mass_mₑ": 0.97, "hole_masses_by_direction_mₑ": {"at 10° from [101]": 0.72, "at 10° from [10−1]": 1.0, "along b": 1.4}, "hole_density_of_states_mass_mₑ": 1.5, "effective_density_of_valence_states_at_300_K_per_cm3": 4.7e+19, "valence_top_at": "Γ", "distance_to_the_next_valence_band_eV": 0.0}, "structure": {"cell": {"a": 6.33, "b": 3.702, "c": 6.343, "beta": 108.4}, "sites": [["Li", "1a", 0, 0, 0], ["Mg", "1e", 0.5, 0.5, 0], ["Mg", "1g", 0.5, 0, 0.5], ["Sc", "1f", 0, 0.5, 0.5], ["S", "2m", 0.2463, 0, 0.7483], ["S", "2n", 0.2556, 0.5, 0.2574]], "relaxed_in": "r²SCAN", "starting_structure": "a calculated one from the Alexandria database"}, "ground_state": {"method": "r²SCAN", "program": "dft", "energy_above_hull_meV_per_atom": 35, "magnetic_order": "none"}, "run_times": {"this_property": ["r²SCAN single point with band energies (8 atoms, 60 k-points, bands at 110 k-points): 10 s on 4 vCPUs (Intel Xeon).", "r²SCAN single point with band energies, 4 runs (8 atoms, 60 k-points): from 4 s (bands at 294 k-points) to 7 s (bands at 320 k-points) on 16 vCPUs, summing to 21 s.", "BoltzTraP2, band interpolation and Boltzmann transport (8 atoms, 5 bands, 629 irreducible k-points): 6 s on 4 vCPUs (AMD EPYC).", "Together these used 6.7 vCPU-minutes."]}}